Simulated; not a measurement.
{"formula": "FeGeAsO", "space_group": "Pmc2_1", "property": "band gap", "method": {"name": "HSE06, without phonons or spin–orbit coupling", "program": "dft", "known_error": "In our tests HSE06 left no gap in two magnets that are measured to have one of about 1 eV or more."}, "notes": ["The calculation keeps the crystal's symmetry, so it could miss a gap that needs orbitals or charges to order, or atoms to pair.", "The remaining notes are on the crystal's structure and ground state.", "r²SCAN can give a metal moments that are too large, or that the real one lacks, and can choose the wrong order."], "caution": "The crystal's structure or ground state is in some doubt; see the notes after the results.", "structure": {"cell": {"a": 3.892, "b": 5.976, "c": 5.807}, "sites": [["Fe", "2a", 0, 0.1368, 0], ["Ge", "2b", 0.5, 0.2805, 0.3945], ["As", "2b", 0.5, 0.3018, 0.8279], ["O", "2a", 0, 0.169, 0.344]], "relaxed_in": "r²SCAN", "starting_structure": "a calculated one from the Open Quantum Materials Database"}, "values": {"band_gap_eV": 0.0}, "ground_state": {"method": "r²SCAN", "program": "dft", "energy_above_hull_meV_per_atom": 398, "band_gap_eV": 0.0, "magnetic_order": "antiferromagnetic"}, "notes_on_the_results": {"notes": ["The remaining notes are on the crystal's structure and ground state.", "Started from a learned potential's guess instead, DFT relaxes the crystal into another form, with space group Pmc2_1 and 16.50 Å³ per atom, which is 16 meV per atom lower, and which the energy above the hull doesn't count."]}, "run_times": {"this_property": ["HSE06 single point with band energies (16 atoms, 64 k-points, bands at 9 k-points, spin-polarised): 3.2 min on 16 vCPUs (Intel Xeon).", "HSE06 single point with band energies (16 atoms, 64 k-points, bands at 9 k-points, spin-polarised): 1.7 min on 32 vCPUs (Intel Xeon).", "PBEsol+U single point, 2 runs (16 atoms, 12 k-points, spin-polarised): 13 s each on 4 vCPUs (Intel Xeon).", "PBEsol+U search for the lowest filling of the orbitals (16 atoms, 12 k-points, spin-polarised, light settings): 58 s on 4 vCPUs (Intel Xeon).", "Together these used 1.8 vCPU-hours."]}}